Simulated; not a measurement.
{"formula": "Ag2MnGeSe4", "space_group": "Pmn2_1", "property": "Bader charges", "method": {"name": "r²SCAN+rVV10, with Bader's analysis of the density", "program": "our DFT code", "known_error": "In our tests on over 100 crystals, our DFT code's and VASP's mean charges of an element differed by 0.01 e in the median, and by about 0.3 e at most, in perchlorates, where our DFT code's match a calculation with all the electrons."}, "notes": ["A Bader charge is not an oxidation state: in a salt it's usually smaller, and in an alloy it also counts how the atoms share the space.", "Our own script averages the atoms' charges, and gives any maximum of the density on a bond between two like atoms of a non-metal or metalloid to those atoms.", "The remaining notes are on the crystal's structure and ground state.", "Without a U, the gap in r²SCAN+rVV10 of a compound with moments on an open d shell can be several times too narrow.", "r²SCAN+rVV10 can choose the wrong magnetic order, or give one to a crystal that really has none."], "structure": {"cell": {"a": 7.997, "b": 7.3, "c": 6.848}, "sites": [["Ag", "4b", 0.2604, 0.1837, 0], ["Mn", "2a", 0, 0.6494, 0.0327], ["Ge", "2a", 0, 0.3285, 0.5226], ["Se", "2a", 0, 0.3347, 0.1767], ["Se", "2a", 0, 0.6238, 0.6628], ["Se", "4b", 0.2417, 0.1625, 0.6229]], "relaxed_in": "r²SCAN+rVV10", "starting_structure": "a calculated one from the Materials Project"}, "values": {"mean_charges_e": {"Ag": 0.33, "Mn": 1.13, "Ge": 1.05, "Se": -0.71}, "mean_basin_volumes_Å3": {"Ag": 23.2, "Mn": 15.4, "Ge": 15.8, "Se": 30.6}}, "ground_state": {"method": "r²SCAN+rVV10", "program": "our DFT code", "energy_above_hull_meV_per_atom": 21, "magnetic_order": "antiferromagnetic"}, "run_times": {"this_property": ["Our DFT code, r²SCAN+rVV10 single point with Bader charges (32 atoms, 54 k-points, spin-polarised): 2.0 min on 16 vCPUs (AMD EPYC)."]}}